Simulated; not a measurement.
{"formula": "Zr6AuBi", "space_group": "I4/mmm", "property": "orbital make-up of the electronic states", "method": {"name": "r²SCAN, with Löwdin's projections of the states", "program": "our DFT code", "known_error": "In our tests on 61 crystals, our DFT code and VASP agreed within 0.05 eV on a centre and 1 point on a share nine times in ten, but another choice of orbitals often changes a share by 10 to 60% of itself, and typically moves a centre by 0.1 eV, or by 0.3 for an early metal's d and 0.7 for a metal's p."}, "notes": ["Our DFT code projects the states on free atoms' orbitals, made orthogonal by Löwdin's method, and our own script averages over energy, so counts and shares are approximate.", "A shell's centre is the mean energy of the middle 80% of its filled states, over all its element's atoms, and its marks are the means around their 10% and 90% points. Its count includes its share of the bonds, so a formally empty shell has one too.", "Energies are from the Fermi level, and states are counted down to −12 eV, or −17 for Zr 4d, Bi 6s and Bi 6p. A shell may have gaps between its marks, so its centre is a mean and needn't be a level. Weight in a distant band can pull a mark far out, and the centre too.", "Densities of states are of both spins, and are converged to about 5%, except beside narrow peaks and in dips. Those at the Fermi level are averaged over about 0.1 eV, so beside a steep edge they take in its tail.", "The rest of the states lies in shells that aren't named, such as most elements' outer s, or in no orbital, as between the atoms. Most metals' empty p shells aren't projected on, so their neighbours' counts and shares take in part of that weight.", "These states are calculated without spin–orbit coupling, which would split Au 5d and Bi 6p.", "The remaining notes are on the crystal's structure and ground state.", "r²SCAN can give a metal moments that are too large, or that the real one lacks, and can choose the wrong order."], "caution": "The crystal's structure or ground state is in some doubt; see the notes after the results.", "values": {"filled_shells": {"Zr 4d": {"electrons_per_atom": 3.1, "centre_eV": -1.27, "lower_mark_eV": -3.8, "upper_mark_eV": -0.2}, "Au 5d": {"electrons_per_atom": 9.5, "centre_eV": -4.86, "lower_mark_eV": -5.1, "upper_mark_eV": -3.7}, "Bi 6s": {"electrons_per_atom": 1.6, "centre_eV": -11.68, "lower_mark_eV": -11.8, "upper_mark_eV": -9.0}, "Bi 6p": {"electrons_per_atom": 3.6, "centre_eV": -3.34, "lower_mark_eV": -5.3, "upper_mark_eV": -1.1}}, "states_at_the_fermi_level_per_eV_per_atom": 1.09, "mean_states_per_eV_per_atom_in_ranges_from_the_fermi_level": {"−1.5 to 0 eV": 1.21, "−0.3 to 0 eV": 1.28, "0 to 0.3 eV": 1.0, "0 to 1.5 eV": 0.79}, "shares_at_the_fermi_level_percent": {"Zr 4d": 83, "Bi 6p": 3, "Au 5d": 1, "the rest": 12}, "states_at_the_fermi_level_per_eV_per_atom_of_its_element": {"Zr 4d": 1.22, "Au 5d": 0.099, "Bi 6s": 0.022, "Bi 6p": 0.26}}, "structure": {"cell": {"a": 5.227, "c": 13.154}, "sites": [["Zr", "4e", 0, 0, 0.244], ["Zr", "8g", 0, 0.5, 0.1228], ["Au", "2a", 0, 0, 0], ["Bi", "2b", 0, 0, 0.5]], "relaxed_in": "r²SCAN", "starting_structure": "a calculated one from the Alexandria database"}, "ground_state": {"method": "r²SCAN", "program": "our DFT code", "energy_above_hull_meV_per_atom": 115, "magnetic_order": "antiferromagnetic"}, "notes_on_the_results": {"notes": ["Within 1.5 eV of the Fermi level the density of states, per eV and atom and averaged over about 0.1 eV, is highest (1.57) at −0.55 eV. It stays above half of that from −1.13 to +0.58 eV. Within 1.5 eV of the Fermi level it is lowest (0.60) at +1.15 eV.", "The remaining notes are on the crystal's structure and ground state.", "Another structure of this formula, one from Alexandria in space group Pm-3, lies 96 meV per atom below the crystal."]}, "run_times": {"this_property": ["Our DFT code, r²SCAN single point with density of states, 2 runs (16 atoms, 147 k-points, 845-point k-mesh for the density of states, spin-polarised): 59 to 65 s each on 16 vCPUs (Intel Xeon)."]}}